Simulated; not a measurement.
{"formula": "Cu2PuI8", "space_group": "C2/m", "property": "electric field gradients and quadrupole couplings", "method": {"name": "r²SCAN+U+rVV10 (U = 3 eV on Cu)", "program": "dft", "known_error": "In our tests on 74 crystals, none a known magnet or with a U, 83 quadrupole couplings lay typically 10% from the measured ones, but small ones can be far off, and in four salts with nearly degenerate d orbitals Fe's Mössbauer splittings were mostly 1.6 to 3 times too large."}, "notes": ["The gradients are for atoms at rest. Vzz is the tensor's principal value of largest size. A coupling is the size of eQVzz/h, for the isotope's tabulated quadrupole moment Q (Stone, IAEA, INDC(NDS)-0833, 2021). A site's number counts its element's sites in the structure's order.", "Spin–orbit coupling is left out, which can move the gradients at and beside Pu and I. In our tests it moved some heavy elements' by next to nothing, and Bi's in Bi₂Se₃ by over half.", "The gradients are those of the magnetic state, whose order, uneven filling of the orbitals or slight distortion can give a site a gradient or an asymmetry that the structure's symmetry forbids. Where it makes a site's atoms differ, the largest is given. An NQR line leaves out the hyperfine field of that order, which would split it.", "The remaining notes are on the crystal's structure and ground state.", "A partly filled 5f shell has several states in r²SCAN, and a calculation can end in one that is up to 0.1 eV per atom above the lowest, with another gap and another ranking of the magnetic orders.", "r²SCAN puts the filled 5f levels of plutonium too high and the empty ones too low, so the real gap may be much wider than r²SCAN's, as it was by 1.5 to 2 eV in our tests of three dioxides.", "The ground state's band edges weren't searched for again with spin–orbit coupling, so its gap with that may be too wide. The ground state's two gaps alone don't show whether spin–orbit coupling has inverted the bands.", "r²SCAN+U+rVV10 can choose the wrong magnetic order, or give one to a crystal that really has none."], "caution": "Some of these results are doubtful; see the notes after them.", "values": {"sites": {"Cu": {"Vzz_1e21_V_per_m2": 3.13, "asymmetry": 0.86, "Vzz_axis": "at 78° to its shortest bond (to I)", "isotope": "63Cu", "quadrupole_coupling_size_MHz": 16.6, "highest_NQR_line_MHz": 9.29}, "Pu": {"Vzz_1e21_V_per_m2": null}, "I1": {"Vzz_1e21_V_per_m2": 31.6, "asymmetry": 0.56, "isotope": "127I", "quadrupole_coupling_size_MHz": 526, "highest_NQR_line_MHz": 149}, "I2": {"Vzz_1e21_V_per_m2": 124, "asymmetry": 0.17, "isotope": "127I", "quadrupole_coupling_size_MHz": 2066, "highest_NQR_line_MHz": 616}, "I3": {"Vzz_1e21_V_per_m2": -25.7, "asymmetry": 0.42, "isotope": "127I", "quadrupole_coupling_size_MHz": 427, "highest_NQR_line_MHz": 124}}}, "structure": {"cell": {"a": 11.656, "b": 11.376, "c": 6.695, "beta": 103.25}, "sites": [["Cu", "4i", 0.185, 0, 0.6817], ["Pu", "2a", 0, 0, 0], ["I", "4i", 0.2322, 0, 0.3247], ["I", "4i", 0.4241, 0, 0.8062], ["I", "8j", 0.1021, 0.1904, 0.7886]], "relaxed_in": "r²SCAN+U+rVV10 (U = 3 eV on Cu)", "starting_structure": "a calculated one from the Alexandria database"}, "ground_state": {"method": "r²SCAN+U+rVV10", "program": "dft", "energy_above_hull_meV_per_atom": 44, "magnetic_order": "antiferromagnetic"}, "notes_on_the_results": {"notes": ["In 10²¹ V/m², Vzz comes out as −25.7 (asymmetry 0.72) at Pu. That isn't given as a value, since the f shell may be partly filled, and this calculation can't be relied on for which of its orbitals are filled.", "By Löwdin's projections, Cu's d orbitals hold 9.85 electrons, and dxy + dx²−y² − (dxz + dyz)/2 − dz² is −0.03, with z along the axis of Vzz. These counts move charge from anions to cations, so they compare only between sites with like neighbours, and to about 0.03 electron. A positive imbalance makes Vzz more positive, but uneven p orbitals, which aren't counted, often outweigh it.", "Where the asymmetry is near 1, Vzz's sign and axis say little.", "The remaining notes are on the crystal's structure and ground state.", "The ground state's moments on plutonium are the spins alone, without the orbital moments that spin–orbit coupling brings. The real moments on plutonium, and their order, may be quite different, or they may vanish."]}, "run_times": {"this_property": ["r²SCAN+U+rVV10 single point with electric field gradients (22 atoms, 48 k-points, spin-polarised): 3.4 min on 16 vCPUs (Intel Xeon).", "r²SCAN+U+rVV10 single point (22 atoms, 48 k-points, spin-polarised): 4.6 min on 16 vCPUs (Intel Xeon).", "Together these used 2.1 vCPU-hours."]}}